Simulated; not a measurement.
{"fragment": "COH", "formula": "CHO", "face": "C54-TiSi₂(131)", "about": "Part of a network of reactions for the thermal atomic layer deposition of TiSi2 on itself. The slab was cut from the crystal at rev-vdW-DF2's lattice (a = 4.805, b = 8.267, c = 8.541 Å), and is 7.5 Å thick, with its lowest 50% of atoms held and Si and Ti outermost. In rev-vdW-DF2 its surface energy is 10% above that of the lowest face that was tried, (111), at chemical potentials midway between those of the film's equilibria with its two neighbouring solids. In rev-vdW-DF2's tests of this slab with Cl, CO and an adatom, a finer k-mesh than the energies' moved an energy of adsorption by up to 0.01 eV (0.8%), a wider cell (where the site was the same) by 0.008 eV (0.5%), and more held layers by 0.01 eV (0.7%), where the percentages are of those energies' mean size. By rev-vdW-DF2's static energies this ending would take up more Si even at the film's Si-poor limit, so a lone fragment here binds to a face that would probably be partly covered. The film is taken to be this form of the crystal, though it may grow in another, or be amorphous.", "method": "Plane-wave PAW DFT. rev-vdW-DF2 made the structures and vibrations, from starts that learned potentials proposed, and r²SCAN+rVV10, optB88-vdW and RPBE are single points on those structures. optB88-vdW is close kin to rev-vdW-DF2, so their agreement shows little, and RPBE has no dispersion, so it binds large fragments too weakly. A star marks what is adsorbed. Each fragment is alone in its cell on a clean face, where a film that grows is crowded and rough. Energies are electronic, with no zero-point energy unless they say so. The slab is Ti24Si48, with its lowest 36 atoms held, in a cell of 1.11 nm² by 22.5 Å, with a dipole correction. Its k-mesh is 2×2 shifted for structures and 3×3 shifted for energies, which are extrapolated from a Gaussian smearing of 0.2 eV. Each energy had a search for lower electronic states. rev-vdW-DF2's also tested for a magnet, and the other methods have spin only where it found one. Free molecules and solids were relaxed in rev-vdW-DF2 too, in cells and meshes of their own, and each method has one cutoff for them and the slab. Atoms count as bonded within 1.22 times the sum of their covalent radii plus 0.1 Å, and hollows of different stacking aren't told apart. Wavenumbers are with the slab held still, so by the reduced mass the stretch of a bond to one of its atoms is too low, by up to about half where that atom is much the lighter.", "search": "The learned potential PET-MAD relaxed 40 starts, which were made by docking it at random sites. It then tried 16 changes to the lowest. Another learned potential relaxed 96 more starts. DFT relaxed 5 of the proposed structures.", "known_errors": ["Against 9 binding energies of H, O and small molecules on Ru, Rh and Ir, derived from measurements, the mean absolute error was 0.33 eV (29% of the mean size) in rev-vdW-DF2, 0.49 (43%) in r²SCAN+rVV10, 0.33 (29%) in optB88-vdW and 0.29 (25%) in RPBE. In rev-vdW-DF2, all of them were too strong. RPBE's error is mostly that of NH₃ and two alkanes, which it binds too weakly or not at all. In rev-vdW-DF2, 7 differences between them of over 0.2 eV (0.61 on average) were 25% off, and 100% had the right sign. So rev-vdW-DF2 missed our pass mark (0.2 eV and 25%, with differences under 50% off and 85% right in sign). Trends between faces are barely tested. No measured case had a halogen, a precursor or a large ligand, or was on Mo or a compound.", "A random 75 early fragments were searched again, about three times as hard and from another seed. In rev-vdW-DF2 that found a state over 0.1 eV lower (3% of a mean formation energy) in 6 of them, by at most 0.8 eV. The larger ones among them had had about 50 to 65 starts on PET-MAD, where later ones have 112."], "formation_energy_eV": {"reaction": "CH4(g) + H2O(g) → COH* + 2.5 H2(g)", "rev-vdW-DF2": 1.52, "r²SCAN+rVV10": 1.7, "optB88-vdW": 1.48, "RPBE": 2.23, "range": "0.75 eV, 43% of their mean size (0.22 eV without RPBE)", "signs": "agree"}, "in_rev-vdW-DF2": {"bonded": "C to 1 Si and 2 Ti; O to 1 Ti", "bonds_to_the_slab_Å": {"C1–Si(s)": [1.84], "C1–Ti(s)": [2.02, 2.19], "O2–Ti(s)": [2.18]}, "own_bonds_Å": {"C1–O2": 1.43, "O2–H3": 0.98}, "bader_charge_e": -1.44, "bader_charges_e": {"C1": -0.93, "O2": -1.08, "H3": 0.57}, "work_function_eV": {"clean": 4.38, "with_it": 4.22}, "d_band_centre_of_the_bonded_atoms_when_clean_eV": 1.09, "largest_move_of_a_slab_atom_Å": 0.17, "wavenumbers_cm-1": "168 226 354 437 491 601 985 1159 3549", "poses_and_their_eV_above_it_on_the_structures_mesh": [["C to 1 Si and 2 Ti; O to 1 Ti", 0.0], ["C to 1 Si and 2 Ti; O to 1 Ti", 0.04], ["C to 2 Si and 2 Ti; O to 1 Ti", 0.06], ["C to 2 Si and 1 Ti; O to 1 Ti", 0.08], ["C to 2 Si and 1 Ti; O to 1 Ti", 0.16]], "structure_Å": "C1 0.00 0.00 0.94; O2 -0.64 0.78 1.96; H3 -1.34 0.24 2.36; Ti(s) -0.26 -1.31 -0.57; Ti(s) -1.19 1.58 0.00; Si(s) 1.51 0.57 0.05"}, "run_times": ["a search for a fragment's poses with the learned potential PET-MAD (75 atoms): 128 s on 16 vCPUs (Intel Xeon).", "relaxations with a learned potential, and not DFT (75 atoms): 12 s on one shared H100.", "rev-vdW-DF2 relaxation of a slab, 6 runs (72 to 75 atoms): 31 to 67 s each on 16 vCPUs (AMD EPYC, Intel Xeon).", "rev-vdW-DF2 single point on a slab, with a search for lower electronic states, 3 runs (72 to 75 atoms): 17 to 321 s each on 16 vCPUs (AMD EPYC, Intel Xeon).", "r²SCAN+rVV10 single point on a slab, with a search for lower electronic states, 2 runs (72 to 75 atoms): 97 to 165 s each on 16 vCPUs (AMD EPYC, Intel Xeon).", "optB88-vdW single point on a slab, with a search for lower electronic states, 2 runs (72 to 75 atoms): 41 to 75 s each on 16 vCPUs (AMD EPYC, Intel Xeon).", "RPBE single point on a slab, with a search for lower electronic states, 2 runs (72 to 75 atoms): 38 to 41 s each on 16 vCPUs (AMD EPYC, Intel Xeon).", "rev-vdW-DF2 force constants of an adsorbate by finite differences in the DFT code (75 atoms): 706 s on 16 vCPUs (Intel Xeon)."]}